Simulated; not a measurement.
{"formula": "CuMg2AlSe4", "space_group": "I-42m", "property": "self-trapping of a carrier as a small polaron", "of": {"carrier": "electron"}, "method": {"name": "r²SCAN supercell at one k-point, searched from several distortions in PBEsol, with the carrier's self-interaction avoided by taking its energy from an orbital of the distorted, neutral cell and its forces from a run with a twentieth of it", "program": "VASP 6.6.1, with our DFT code for the permittivities", "known_error": "In 34 cases in oxides and halides, of which only three were free holes, it agreed with measurement on whether a carrier traps itself."}, "notes": ["A starting distortion around a single atom was calculated for Al and Cu, and for no other element.", "The remaining notes are on the crystal's structure and ground state.", "r²SCAN puts Cu's and Ag's filled d levels too high, so such a compound's gap is typically 0.6 to 1.1 eV too narrow, and can close."], "structure": {"cell": {"a": 5.767, "c": 11.493}, "sites": [["Cu", "2a", 0, 0, 0], ["Mg", "4d", 0, 0.5, 0.25], ["Al", "2b", 0, 0, 0.5], ["Se", "8i", 0.2457, 0.2457, 0.3844]], "relaxed_in": "r²SCAN", "starting_structure": "a calculated one from the Alexandria database"}, "values": {"trapping_energy_eV": 0.0}, "ground_state": {"method": "r²SCAN", "program": "our DFT code", "energy_above_hull_meV_per_atom": 18, "magnetic_order": "none"}, "notes_on_the_results": {"notes": ["The supercell has 48 atoms, and its images lie 10.8 Å apart. In that cell, at one mean-value k-point, away from Γ, VASP relaxed two starting distortions with PBEsol, in which none bound the electron, and then the likeliest of them with r²SCAN. In r²SCAN, at that k-point, the undistorted cell's lowest empty orbital is 54% on Se, 20% on Cu, 19% on Al and 6% on Mg, counting only what lies within spheres about the atoms, which would miss much of it if it is s-like.", "No self-trapped electron was found. From the likeliest starting structure it spread too far to count as localised in both functionals, even when the forces that it exerts on the atoms were artificially increased. So the trapping energy is given as 0. A large polaron, wider than the cell, isn't ruled out."]}, "run_times": {"this_property": ["Our DFT code, r²SCAN single point (8 atoms, 75 k-points): 10 s on 4 vCPUs (AMD EPYC).", "Our DFT code, r²SCAN DFPT Γ-point phonons, permittivity and Born charges with their ground state (8 atoms, 75 k-points, further k-points of its own for the field's response): 34 s on 16 vCPUs (AMD EPYC).", "pydefect, finite-size charge corrections: 2 s on 4 vCPUs (AMD EPYC)."]}}